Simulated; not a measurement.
{"formula": "TbPO4", "space_group": "I4_1/amd", "property": "Seebeck coefficient against doping and temperature", "of": {"carriers": "holes"}, "method": {"name": "Boltzmann equation at a constant relaxation time, on HSE06's bands without spin–orbit coupling, as our own script fitted them to its levels and r²SCAN's", "program": "Our DFT code and BoltzTraP2 26.3.1", "known_error": "In our only tests with gaps over 1 eV in r²SCAN, on three oxides and TiCoSb, whose gaps reach 2.2 eV, it fell short of all 14 measured coefficients, typically by a third. Those tests were with spin–orbit coupling."}, "notes": ["BoltzTraP2 interpolated the bands from 188 k-points that symmetry leaves distinct, and misses further points near the edges by about 2 meV.", "Each mass is that of one parabolic band with as many holes and the same conductivity or Seebeck coefficient.", "The values without an axis are for grains of all orientations side by side.", "While one sign of carrier conducts, the coefficient depends on how the relaxation time changes with energy, and not on its length. The second set of values has scattering in proportion to the density of states, which in doped crystals missed measurements by more, nearly always falling short, and sometimes had the wrong sign.", "Doping only moves the Fermi level in the static crystal's bands, which is crude at 10²¹ per cm³. Phonon drag and polarons are left out, and whether the crystal can be so doped or so heated isn't calculated.", "The remaining notes are on the crystal's structure and ground state.", "Tb is calculated as trivalent, with its 4f electrons held in the core, so their moment and levels are left out. Its PAW file is pslibrary's, regenerated with an added f projector that was set by agreement with VASP.", "Tb's filled 4f level can really lie above the anions' bands, and narrow the gap greatly.", "The gap in r²SCAN is usually too narrow, unless a real 4f level lies inside it."], "caution": "Some of these results are doubtful; see the notes after them.", "values": {"net_doping_per_cm3": [1e+18, 1e+19, 1e+20, 1e+21], "seebeck_coefficient_microvolt_per_K": {"300 K": [685, 488, 295, 152], "600 K": [821, 623, 427, 242], "900 K": [874, 676, 478, 283]}, "seebeck_coefficient_with_scattering_by_density_of_states_microvolt_per_K": {"300 K": [612, 414, 220, 63], "600 K": [724, 526, 330, 157], "900 K": [800, 602, 405, 220]}, "seebeck_coefficient_by_axis_microvolt_per_K": {"a": {"300 K": [677, 480, 287, 142], "600 K": [806, 608, 412, 228], "900 K": [861, 663, 465, 271]}, "c": {"300 K": [741, 544, 350, 198], "600 K": [879, 681, 483, 289], "900 K": [912, 714, 516, 316]}}, "conductivity_over_relaxation_time_1e18_per_ohm_m_s": {"300 K": [0.0093, 0.093, 0.92, 8.9], "600 K": [0.009, 0.09, 0.9, 8.9], "900 K": [0.0086, 0.086, 0.86, 8.5]}, "conductivity_over_relaxation_time_by_axis_1e18_per_ohm_m_s": {"a": {"300 K": [0.012, 0.12, 1.2, 11], "600 K": [0.011, 0.11, 1.1, 10], "900 K": [0.0095, 0.095, 0.95, 9.3]}, "c": {"300 K": [0.0035, 0.035, 0.36, 4.6], "600 K": [0.0056, 0.056, 0.56, 6.2], "900 K": [0.0067, 0.067, 0.67, 7.0]}}, "fermi_level_below_the_valence_band_top_eV": {"300 K": [-0.14, -0.08, -0.02, 0.07], "600 K": [-0.34, -0.22, -0.1, 0.03], "900 K": [-0.58, -0.4, -0.22, -0.03]}, "conductivity_mass_in_electron_masses": {"300 K": [3.0, 3.0, 3.1, 3.2], "600 K": [3.1, 3.1, 3.1, 3.2], "900 K": [3.3, 3.3, 3.3, 3.3]}, "seebeck_mass_in_electron_masses": {"300 K": [4.4, 4.4, 4.6, 6.2], "600 K": [6.3, 6.3, 6.4, 6.9], "900 K": [6.4, 6.4, 6.4, 6.4]}, "highest_power_factor_over_relaxation_time_1e10_W_per_m_K2_s": {"300 K": 20, "600 K": 52, "900 K": 68}, "doping_at_that_power_factor_per_cm3": {"300 K": 1e+21, "600 K": 1e+21, "900 K": 1e+21}, "seebeck_coefficient_at_that_power_factor_microvolt_per_K": {"300 K": 152, "600 K": 242, "900 K": 283}, "gap_of_these_bands_eV": 7.88}, "structure": {"origin_choice": 2, "cell": {"a": 6.925, "c": 6.044}, "sites": [["Tb", "4a", 0, 0.75, 0.125], ["P", "4b", 0, 0.25, 0.375], ["O", "16h", 0, 0.0757, 0.2164]], "relaxed_in": "r²SCAN", "starting_structure": "a measured one from the Crystallography Open Database"}, "ground_state": {"method": "r²SCAN", "program": "our DFT code", "energy_above_hull_meV_per_atom": 0, "magnetic_order_without_4f_moments": "none"}, "notes_on_the_results": {"notes": ["The bands are r²SCAN's, corrected by a fit to HSE06's own levels at 77 k-points. Near the edges the fit misses a point that is left out of it by about 5 meV, on average.", "The bands have a gap of 7.88 eV, against a gap of 6.69 eV in r²SCAN. The 4f electrons of Tb are held in the core. That leaves out their moments, which would scatter the carriers, and their levels, which may lie in the gap and trap them.", "Within 0.3 eV of their top, the valence bands have maxima at Γ (one valley) and at a point near k = (0, 0, 0.4) (2 valleys, shared by 2 bands, 0.13 eV lower). Here k is in the reciprocal axes of the conventional cell. Valleys with a barrier of under 15 meV between them count as one.", "These bands leave out spin–orbit coupling, which our DFT code can't give with the PAW files that we made to hold 4f in the core. It would change the coefficient wherever it splits or moves a band's edge. In VASP's r²SCAN, the bands have a gap of 6.67 eV with it, and a gap of 6.69 eV without.", "The highest power factor is sought among the dopings of 10¹⁷ to 10²¹ per cm³ that give the coefficient the carriers' own sign, and leave the Fermi level within 0.5 eV of the gap. At 300, 600 and 900 K it is still rising at one of those limits.", "The remaining notes are on the crystal's structure and ground state.", "Only estimates put some other structures of this formula higher, so one may still be lower. They rest partly on a stored DFT result in VASP's r²SCAN, shifted by a fit to the scale of our DFT code's r²SCAN, and partly on a structure that a learned potential relaxed, and DFT didn't."]}, "run_times": {"this_property": ["Our DFT code, r²SCAN single point with band energies, 4 runs (12 atoms, 4×4×4 k-mesh): from 5 s (bands at 9 k-points) to 8 s (bands at 36 k-points) on 4 vCPUs (Intel Xeon), summing to 25 s.", "Our DFT code, r²SCAN single point with band energies (12 atoms, 4×4×4 k-mesh, bands at 166 k-points): 10 s on 16 vCPUs (AMD EPYC).", "Gaussian-process model of a hybrid's correction to the bands, 4 runs: 1 to 2 s each on 4 vCPUs (Intel Xeon), summing to 6 s.", "Our DFT code, HSE06 single point with band energies, 3 runs (12 atoms, 32 k-points, light settings): from 79 s (bands at 20 k-points) to 1.8 min (bands at 28 k-points) on 16 vCPUs (AMD EPYC), summing to 4.5 min.", "BoltzTraP2, band interpolation and Boltzmann transport (12 atoms, 11 bands, 188 irreducible k-points): 8 s on 4 vCPUs (Intel Xeon).", "BoltzTraP2, band interpolation and search for valleys (12 atoms, 11 bands, 188 irreducible k-points): 2 s on 4 vCPUs (Intel Xeon).", "Together these used 77 vCPU-minutes."]}}